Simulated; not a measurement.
{"formula": "Ba4Cu3Ge20", "space_group": "Pm-3n", "property": "relaxed structure and ground state", "method": {"name": "optB88-vdW", "program": "VASP 6.6.1", "in_general": "The crystal is relaxed with density functional theory in VASP, a plane-wave PAW code, using optB88-vdW, a nonlocal van der Waals functional, with spin. DFT starts from a learned potential's guess (PET-MAD or PET-OMat) where that lies near the starting structure, and from the starting structure too where the guess goes far. A few collinear magnetic orders are tried wherever a moment survives, and the relaxation keeps the starting symmetry unless such an order lowers it. All this is at 0 K, for perfectly ordered crystals, without zero-point energy, spin–orbit coupling or a Hubbard U. VASP gives the energies, forces and stresses, and our own optimiser moves the atoms and the cell, with the stress corrected for the finite cutoff."}, "structure": {"cell": {"a": 10.781}, "sites": [["Ba", "2a", 0, 0, 0], ["Ba", "6c", 0.25, 0, 0.5], ["Cu", "6d", 0.25, 0.5, 0], ["Ge", "16i", 0.183, 0.183, 0.183], ["Ge", "24k", 0, 0.1193, 0.3174]], "relaxed_in": "optB88-vdW", "starting_structure": "a measured one from the Crystallography Open Database", "before_relaxation": {"space_group": "Pm-3n", "cell": {"a": 10.676}, "sites": [["Ba", "2a", 0, 0, 0], ["Ba", "6c", 0.25, 0, 0.5], ["Cu", "6d", 0.25, 0.5, 0], ["Ge", "16i", 0.1832, 0.1832, 0.1832], ["Ge", "24k", 0, 0.1194, 0.3148]]}}, "values": {"volume_Å3_per_atom": 23.2, "density_g_per_cm3": 5.81, "formation_energy_eV_per_atom": -0.318, "band_gap_eV": 0.0, "magnetic_order": "none"}, "measured": ["Measured at an unlisted temperature: a = 10.676 Å (Johnsen et al., Chemistry of Materials 18, 4633, 2006; COD 4002394). The relaxed volume is 3.0% larger. In the measured cell, the relaxed fractional coordinates put every atom within 0.03 Å of its measured place."], "notes_on_the_results": {"notes": ["Relaxed Ba₄Cu₃Ge₂₀: space group Pm-3n, 54 atoms in the primitive cell, 23.20 Å³ per atom, 5.81 g/cm³", "Neighbours: Ba1 has 20 Ge (8 at 3.42 and 12 at 3.66 Å). Ba2 has 20 Ge (8 at 3.58, 8 at 4.01 and 4 at 4.17 Å) and 4 Cu at 3.81 Å. Cu has 4 Ge at 2.42 Å and 4 Ba at 3.81 Å. Ge1 has 4 Ge (1 at 2.50 and 3 at 2.54 Å), 4 Ba (1 at 3.42 and 3 at 4.01 Å) and 3 Cu at 4.01 Å [6 more Ge at 3.95 to 4.03 Å]. Ge2 has 1 Cu at 2.42 Å, 3 Ge (2 at 2.54 and 1 at 2.57 Å) and 4 Ba (2 at 3.58, 1 at 3.66 and 1 at 4.17 Å) [7 more Ge at 3.94 to 4.08 Å].", "Formation energy: −0.318 eV per atom, from bcc Ba (space group Im-3m), fcc Cu (space group Fm-3m) and Ge (space group Fd-3m).", "Magnetism: no moments survive from a start with parallel spins.", "Band gap (optB88-vdW): none, so it is a metal. The density of states at the Fermi level, averaged over about 0.1 eV, is 0.31 per eV per atom."]}, "run_times": {"this_calculation": ["The learned potential PET-MAD, first guess at the structure, which DFT may not use (54 atoms): 14 s on 4 vCPUs (AMD EPYC).", "VASP, optB88-vdW single point, 2 runs (54 atoms): 5.2 min (4 k-points, spin-polarised, light settings) and 26 min (54 k-points) on 32 vCPUs.", "The learned potential PET-OMat, finite-difference Hessian to precondition DFT's relaxation, 2 runs (54 atoms): 13 to 16 s each on 4 vCPUs.", "VASP, optB88-vdW relaxation, 2 runs (54 atoms): 1.8 h (54 k-points, 9 steps) and 2.4 h (3×3×3 k-mesh, 5 steps) on 32 vCPUs (Intel Xeon).", "VASP, optB88-vdW single point with band energies (54 atoms, 54 k-points, bands at 26 k-points): 70 min on 32 vCPUs (AMD EPYC).", "Together these used 189 vCPU-hours."]}}